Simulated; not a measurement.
{"formula": "AlF3", "space_group": "R-3c", "property": "point defect", "of": {"defect": "Be on Al's site"}, "method": {"name": "r²SCAN supercell at one k-point, searched from several starting structures in PBEsol, corrected for its size, and set against HSE06's band edges, with the energies of the states that are stable or nearly so from a larger supercell of 152 atoms", "program": "VASP 6.6.1, with our DFT code for the band edges and the permittivity, and pydefect 0.10.1 for the correction", "known_error": "Twenty-four acceptors' levels were 0.26 eV from measured ones on average, and mostly too deep, and localised holes were up to 0.8 eV too deep; formation energies were 0.5 eV off for Schottky and Frenkel pairs, nearly all in halides, and a like calculation of neutral oxygen vacancies was 0.8 eV off; those tests had no larger supercell, with which 21 acceptors' error fell from 0.22 to 0.16 eV."}, "notes": ["Charges from +3 to −1 were calculated, in a supercell of 64 atoms whose images lie 9.8 Å apart. There, at one mean-value k-point, away from Γ, VASP relaxed 17 defect structures with PBEsol, and then, with r²SCAN, the best at each charge that the defect held. A relaxation stops, often at its first step in the second functional, once it is predicted to gain under 4 meV more in the first or 8 meV in the second, and that gain is counted. One that runs out of steps may have up to 50 meV left. The size correction (after Kumagai and Oba) uses a static permittivity of 4.7 to 4.9 by axis.", "The remaining notes are on the crystal's structure and ground state.", "The gap of a halide in r²SCAN is typically 25 to 35% too narrow, by our tests."], "caution": "Some of these results are doubtful; see the notes after them.", "structure": {"cell": {"a": 4.884, "c": 12.482}, "sites": [["Al", "6b", 0, 0, 0], ["F", "18e", 0.4136, 0, 0.25]], "relaxed_in": "r²SCAN", "starting_structure": "a measured one from the Crystallography Open Database"}, "values": {"host_band_gap_eV": 10.51, "stable_charges": [0, -1], "further_charges_may_be_stable": true, "transition_levels": [{"charges": "0/-1", "above_valence_band_eV": 3.73, "below_conduction_band_eV": 6.78, "kind": "hole localised at the defect"}], "formation_energy_with_fermi_level_at_valence_band_top_eV": {"0": 1.62, "-1": 5.35}, "formation_energy_with_fermi_level_in_mid_gap_eV": 0.09, "growth_for_these_energies": {"favours_the_defect": "most", "chemical_potentials_from_elements_at_0_K_eV": {"Be": -8.33, "Al": -12.21}, "in_equilibrium_with": ["F₂ gas at 1000 K and 1 bar", "solid BeF₂ from the Materials Project"]}, "unpaired_electrons": {"0": 1, "-1": 0}, "capture_of_a_carrier": {"charge_before": 0, "captures": "electron", "zero_phonon_line_eV": 6.78, "relaxation_energy_eV": 2.1, "mean_phonon_energy_meV": 65, "huang_rhys_factor": 32.3, "classical_barrier_to_nonradiative_capture_eV": 2.61, "emission_peak_if_radiative_eV": 4.68, "emission_width_at_300_K_eV": 0.94}}, "ground_state": {"method": "r²SCAN", "program": "our DFT code", "energy_above_hull_meV_per_atom": 0, "magnetic_order": "none"}, "notes_on_the_results": {"notes": ["Aligned by the mean electrostatic potential, HSE06's valence-band top lies 1.17 eV below r²SCAN's, and its conduction-band bottom 0.26 eV above r²SCAN's, whose gap is 9.08 eV with the supercell's settings. Unless it is said below, a deep level stays put while those edges move, so its depth changes by that edge's shift.", "With r²SCAN, VASP also relaxed the states that are stable or nearly so in a larger supercell, of 152 atoms whose images lie 12.5 Å apart, and corrected them likewise. That changed their energies by −0.03 eV at 0 with the hole trapped and +0.03 eV at −1. The results include those changes, while the structures, the relaxation that follows a capture and any other state's energy are the first cell's. Counting from the valence-band top, the first cell alone gave (0/−1) at 3.67 eV.", "At the level (0/−1) the hole is localised on a single F (one with 1 Al and 1 Be neighbours). Its energy is taken from the orbital that it empties, in the distorted cell with that orbital filled, since r²SCAN would spread it out, and moves with the valence-band top from r²SCAN to HSE06. It isn't known whether the defect can turn positive, since no starting structure put a second hole into the first one's distortion.", "At a charge of −1, it has 6 F at 1.76 Å, where Al had 6 F at 1.80 Å. At a charge of 0 the defect has the localised hole. 92% of its orbital is on one F. The F's bond to Al, of 1.75 Å, lengthens by 0.22 Å, and its bond to Be, of 1.77 Å, lengthens by 0.50 Å. The angle between those two bonds closes from 155° to 144°.", "At a charge of 0 the defect can capture an electron from the conduction-band bottom, which frees 6.78 eV. The atoms then move, by 2.8 amu^½ Å in mass-weighted distance, and give 2.10 eV to phonons, so the emission peaks at 4.68 eV. Of that relaxation, 0.70 eV is the correction for the cell's size, mostly for the ions' polarisation beyond it. The motion and its forces are only those within the cell. By the forces that set off that motion, the phonons' mean energy is 65 meV, and so the Huang–Rhys factor is 32. That makes the band 0.87 eV wide at half its height in the cold, and 0.94 eV at 300 K. The two states' parabolas cross 2.6 eV up, which is the classical barrier to capture without light. Any error in HSE06's gap passes into these energies. Stiff modes rule the phonons' mean energy, so the Huang–Rhys factor is a lower bound. In our tests in GaN, this method's emission peaks were 0.15 to 0.9 eV too low.", "These further numbers aren't settled. A state at a charge of +1 isn't counted, since this method can't put a further, loosely held hole on the same footing as the trapped first one. If it is counted, then by r²SCAN's own states, at +3, +2, +1, 0 and −1, without the trapped one, (+1/0) lies 0.93 eV above the valence-band top.", "By this method a hole also traps itself in the perfect crystal, by 1.62 eV, so no more than the rest of its depth binds it to the defect.", "F₂ is taken as no richer than at 1000 K and 1 bar, and all else is at 0 K. With the Fermi level less than 5.16 eV below the conduction-band bottom its energy is below zero, so it would form until it had pushed the Fermi level back.", "Only the nearest neighbours are listed, so longer bonds may be left out. HSE06 often makes so wide a gap too narrow, by a few tenths of an eV or, in the widest, by over 2 eV, so levels may lie further from one edge or both than is given, and one just inside the true gap may be missed. The edges' error also passes into the formation energies of charged states, and of those with a shallow or localised carrier."]}, "run_times": {"this_property": ["Our DFT code, r²SCAN single point (8 atoms, 5×5×5 k-mesh): 4 s on 4 vCPUs (AMD EPYC).", "Our DFT code, HSE06 single point with band energies (8 atoms, 4×4×4 k-mesh, bands at 1 k-point): 8 s on 16 vCPUs (AMD EPYC).", "Our DFT code, r²SCAN single point with band energies (8 atoms, 6×6×6 k-mesh, bands at 4 k-points): 4 s on 4 vCPUs (AMD EPYC).", "Our DFT code, r²SCAN DFPT Γ-point phonons, permittivity and Born charges with their ground state (8 atoms, 5×5×5 k-mesh, 5×5×5 k-mesh for the density and further k-points of its own for the field's response): 8 s on 16 vCPUs (AMD EPYC).", "pydefect, finite-size charge corrections, 28 runs: 2 to 3 s each on 4 vCPUs, summing to 66 s.", "Its runs, timed or not, include those on the perfect crystal, and any on an element, but not those behind its hull of competing phases."]}}